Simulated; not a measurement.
{"formula": "BaZrS3", "space_group": "Pnma", "property": "electric field gradients and quadrupole couplings", "method": {"name": "r²SCAN+rVV10", "program": "dft", "known_error": "In our tests on 74 crystals, 83 quadrupole couplings of various elements lay typically 10% from the measured ones, and within 25% four times in five, though small ones can be far off."}, "notes": ["The gradients are for atoms at rest. Vzz is the tensor's principal value of largest size. A coupling is the size of eQVzz/h, for the isotope's tabulated quadrupole moment Q (Stone, IAEA, INDC(NDS)-0833, 2021). A site's number counts its element's sites in the structure's order.", "The remaining notes are on the crystal's structure and ground state.", "The gap in r²SCAN+rVV10 is typically 20 to 30% too narrow, by our tests."], "caution": "Some of these results are doubtful; see the notes after them.", "values": {"sites": {"Ba": {"Vzz_1e21_V_per_m2": 4.1, "asymmetry": 0.86, "isotope": "137Ba", "quadrupole_coupling_size_MHz": 23.4, "highest_NQR_line_MHz": 13.0}, "Zr": {"Vzz_1e21_V_per_m2": 0.65, "asymmetry": 0.38, "isotope": "91Zr", "quadrupole_coupling_size_MHz": 2.76, "highest_NQR_line_MHz": 0.807}, "S1": {"Vzz_1e21_V_per_m2": 1.51, "asymmetry": 0.49, "Vzz_axis": "along b (towards a neighbouring Zr)", "isotope": "33S", "quadrupole_coupling_size_MHz": 2.53, "highest_NQR_line_MHz": 1.31}, "S2": {"Vzz_1e21_V_per_m2": -1.91, "asymmetry": 0.73, "Vzz_axis": "at 74° to its shortest bond (to Zr)", "isotope": "33S", "quadrupole_coupling_size_MHz": 3.21, "highest_NQR_line_MHz": 1.74}}}, "structure": {"cell": {"a": 7.098, "b": 9.993, "c": 7.012}, "sites": [["Ba", "4c", 0.0464, 0.25, 0.4902], ["Zr", "4a", 0, 0, 0], ["S", "4c", 0.4951, 0.25, 0.5629], ["S", "8d", 0.2108, 0.5328, 0.7108]], "relaxed_in": "r²SCAN+rVV10", "starting_structure": "a calculated one from the Materials Project"}, "ground_state": {"method": "r²SCAN+rVV10", "program": "dft", "energy_above_hull_meV_per_atom": 0, "magnetic_order": "none"}, "notes_on_the_results": {"notes": ["By Löwdin's projections, S1's p orbital along the axis of Vzz holds 1.54 electrons, and the two across it 1.61 each on average; S2's p orbital along the axis of Vzz holds 1.62 electrons, and the two across it 1.57 each on average. These counts move charge from anions to cations, so they compare only between sites with like neighbours, and to about 0.03 electron. So small an imbalance says little about the gradient.", "Where the asymmetry is near 1, Vzz's sign and axis say little."]}, "run_times": {"this_property": ["r²SCAN+rVV10 single point with electric field gradients (20 atoms, 90 k-points): 9 s on 16 vCPUs (AMD EPYC).", "r²SCAN+rVV10 single point (20 atoms, 90 k-points): 17 s on 16 vCPUs (Intel Xeon).", "Together these used 6.9 vCPU-minutes."]}}